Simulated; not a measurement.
{"formula": "CaLa12Y3", "space_group": "P4/mmm", "property": "orbital make-up of the electronic states", "method": {"name": "r²SCAN, with Löwdin's projections of the states", "program": "our DFT code", "known_error": "In our tests on 61 crystals, our DFT code and VASP agreed within 0.05 eV on a centre and 1 point on a share nine times in ten, but another choice of orbitals often changes a share by 10 to 60% of itself, and typically moves a centre by 0.1 eV, or by 0.3 for an early metal's d and 0.7 for a metal's p."}, "notes": ["Our DFT code projects the states on free atoms' orbitals, made orthogonal by Löwdin's method, and our own script averages over energy, so counts and shares are approximate.", "The remaining notes are on the crystal's structure and ground state.", "r²SCAN can give a metal moments that are too large, or that the real one lacks, and can choose the wrong order."], "values": {"filled_shells": null, "shares_at_the_fermi_level_percent": null}, "structure": {"cell": {"a": 5.335, "c": 21.544}, "sites": [["Ca", "1a", 0, 0, 0], ["La", "1c", 0.5, 0.5, 0], ["La", "1d", 0.5, 0.5, 0.5], ["La", "2h", 0.5, 0.5, 0.2532], ["La", "4i", 0, 0.5, 0.1309], ["La", "4i", 0, 0.5, 0.3764], ["Y", "1b", 0, 0, 0.5], ["Y", "2g", 0, 0, 0.2522]], "relaxed_in": "r²SCAN", "starting_structure": "a calculated one from the Alexandria database"}, "ground_state": {"method": "r²SCAN", "program": "our DFT code", "energy_above_hull_meV_per_atom": 0, "magnetic_order": "antiferromagnetic"}, "notes_on_the_results": {"notes": ["A run for this analysis departs from the ground state's: the energy differs by over 25 meV per atom and a moment differs by 0.73 μB. So one of the two isn't converged, or they are in different states. For that reason its figures, which follow, don't count as the crystal's values. Filled states per atom, of the shells that this analysis covers, with their centre, and in brackets their mean energies around the 10% and the 90% mark: La 5d, 2.4 electrons at −0.79 eV (−1.67 to −0.17); La 4f, 0.1 electrons at −0.47 eV (−1.20 to −0.08); Y 4d, 1.7 electrons at −0.73 eV (−1.39 to −0.17). Energies are from the Fermi level, and states are counted down to −12 eV, or −17 for La 5d and Y 4d. A shell may have gaps between its marks, and a little weight in a distant band can pull either one far out. The d shells of La and Y are wide enough to take in part of their neighbours' states, so their counts can be too high. The f shell of La is empty in the free atom, so what is counted in it is mixed in from other states, and depends much on the projection.", "A run for this analysis departs from the ground state's: the energy differs by over 25 meV per atom and a moment differs by 0.73 μB. So one of the two isn't converged, or they are in different states. For that reason its figures, which follow, don't count as the crystal's values. States at the Fermi level, per eV and per atom of each element: Ca 3d 0.233, La 5d 0.626, La 4f 0.054 and Y 4d 0.509. So the states there are 2% Ca 3d, 69% La 5d, 6% La 4f, 14% Y 4d and 9% in other orbitals. The d shells of La and Y are wide enough to take in part of their neighbours' states, so their shares can be too high. The f shell of La is empty in the free atom, so its share depends much on the projection. All the states, of both spins, per eV and atom: 0.678 at the Fermi level. Below it they average 1.579 over 0.3 eV and 1.545 over 1.5 eV, and above it 1.420 and 1.778. Averaged over about 0.1 eV, the curve that gives those means has 1.373 at its own Fermi level, so the figures at the Fermi level depend much on how the states are smeared and sampled. Within 1.5 eV of the Fermi level, and averaged over about 0.1 eV, that density is highest (2.19) at +1.05 eV. It is lowest (0.93) at the lower end of that range."]}, "run_times": {"this_property": ["Our DFT code, r²SCAN single point with density of states, 8 runs (32 atoms, 9×9×9 k-mesh for the density of states, spin-polarised): from 12 min (5×5×5 k-mesh) to 33 min (7×7×7 k-mesh) on 16 vCPUs (AMD EPYC), summing to 2.8 h.", "Of these, the runs added for the analysis of the shells (methods run: r²SCAN) used 22 vCPU-hours.", "Of these, the runs added for the analysis of the Fermi level (methods run: r²SCAN) used 22 vCPU-hours.", "A calculation may also rest on runs that weren't added for it."]}}